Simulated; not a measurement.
{"formula": "Pr2(CO3)3", "space_group": "I2_13", "property": "electric field gradients and quadrupole couplings", "method": {"name": "r²SCAN", "program": "our DFT code", "known_error": "In our tests on 74 crystals, 83 quadrupole couplings of various elements lay typically 10% from the measured ones, and within 25% four times in five, though small ones can be far off."}, "notes": ["The gradients are for atoms at rest. Vzz is the tensor's principal value of largest size. A coupling is the size of eQVzz/h, for the isotope's tabulated quadrupole moment Q (Stone, IAEA, INDC(NDS)-0833, 2021). A site's number counts its element's sites in the structure's order.", "Any hyperfine field from the 4f moments of Pr is left out.", "The remaining notes are on the crystal's structure and ground state.", "Pr is calculated as trivalent, with its 4f electrons held in the core, so their moment and levels are left out. Its PAW file is pslibrary's, regenerated with an added f projector that was set by agreement with VASP.", "Pr's filled 4f level can really lie above the anions' bands, and narrow the gap greatly.", "The gap in r²SCAN is usually too narrow, unless a real 4f level lies inside it."], "values": {"sites": {"Pr": {"Vzz_1e21_V_per_m2": null}, "C": {"Vzz_1e21_V_per_m2": 2.96, "asymmetry": 0.09}, "O1": {"Vzz_1e21_V_per_m2": 10.8, "asymmetry": 0.67, "Vzz_axis": "along ⟨100⟩ (towards a neighbouring C)", "isotope": "17O", "quadrupole_coupling_size_MHz": 6.7, "highest_NQR_line_MHz": 1.87}, "O2": {"Vzz_1e21_V_per_m2": 11.2, "asymmetry": 0.69, "Vzz_axis": "towards a neighbouring C", "isotope": "17O", "quadrupole_coupling_size_MHz": 6.94, "highest_NQR_line_MHz": 1.93}}}, "structure": {"cell": {"a": 9.459}, "sites": [["Pr", "8a", 0.0257, 0.0257, 0.0257], ["C", "12b", 0.3316, 0, 0.25], ["O", "12b", 0.468, 0, 0.25], ["O", "24c", 0.0067, 0.3681, 0.2664]], "relaxed_in": "r²SCAN", "starting_structure": "a guess, made by putting other elements into another crystal's structure, and relaxing or resizing it with learned potentials"}, "ground_state": {"method": "r²SCAN", "program": "our DFT code", "energy_above_hull_meV_per_atom": 0, "magnetic_order_without_4f_moments": "none"}, "notes_on_the_results": {"notes": ["In 10²¹ V/m², Vzz comes out as +6.55 (asymmetry 0.00) at Pr. That isn't given as a value, since the 4f electrons are frozen as a round shell, which leaves out their own gradient.", "By Löwdin's projections, O1's p orbital along the axis of Vzz holds 1.44 electrons, and the two across it 1.71 each on average; O2's p orbital along the axis of Vzz holds 1.43 electrons, and the two across it 1.71 each on average. These counts move charge from anions to cations, so they compare only between sites with like neighbours, and to about 0.03 electron. In our tests such counts followed large changes of a gradient, but not always those of about 10%."]}, "run_times": {"this_property": ["Our DFT code, r²SCAN single point with electric field gradients (28 atoms, 5×5×5 k-mesh): 20 s on 4 vCPUs (Intel Xeon).", "Our DFT code, r²SCAN single point (28 atoms, 5×5×5 k-mesh): 33 s on 4 vCPUs (Intel Xeon).", "Together these used 3.5 vCPU-minutes."]}}